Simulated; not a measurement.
{"formula": "Ba2Ca3Ag2", "space_group": "C2/m", "property": "Bader charges", "method": {"name": "r²SCAN, with Bader's analysis of the density", "program": "our DFT code", "known_error": "In our tests on over 100 crystals, our DFT code's and VASP's mean charges of an element differed by 0.01 e in the median, and by about 0.3 e at most, in perchlorates, where our DFT code's match a calculation with all the electrons."}, "notes": ["A Bader charge is not an oxidation state: in a salt it's usually smaller, and in an alloy it also counts how the atoms share the space.", "Our own script averages the atoms' charges, and gives any maximum of the density on a bond between two like atoms of a non-metal or metalloid to those atoms.", "Electrons between the atoms, as in an electride, count as an atom's unless the density has a maximum there."], "caution": "The crystal's structure or ground state is in some doubt; see the notes after the results.", "values": {"mean_charges_e": {"Ba": 0.83, "Ca": 0.84, "Ag": -2.09}, "mean_basin_volumes_Å3": {"Ba": 40.0, "Ca": 28.0, "Ag": 53.9}}, "structure": {"cell": {"a": 13.357, "b": 4.487, "c": 10.159, "beta": 116.75}, "sites": [["Ba", "4i", 0.345, 0, 0.208], ["Ca", "2a", 0, 0, 0], ["Ca", "4i", 0.1272, 0, 0.4317], ["Ag", "4i", 0.3471, 0, 0.7666]], "relaxed_in": "r²SCAN", "starting_structure": "a calculated one from the Alexandria database"}, "ground_state": {"method": "r²SCAN", "program": "our DFT code", "energy_above_hull_meV_per_atom": 31, "magnetic_order": "ferromagnetic", "kind_of_order_is_decided_in_this_method": false}, "notes_on_the_results": {"notes": ["The remaining notes are on the crystal's structure and ground state.", "The magnetic order is undecided, since a rougher run with opposed spins, which are slight within the atomic spheres, ended near or below parallel spins and wasn't followed up. DFT often gives a metal weak moments that the real one lacks, so this one's may not be real."]}, "run_times": {"this_property": ["Our DFT code, r²SCAN single point with Bader charges (7 atoms, 400 k-points, spin-polarised): 59 s on 16 vCPUs (AMD EPYC)."]}}